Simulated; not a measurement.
{"material": "Pm-3m TbZn(111) on Fm-3m Co(111)", "family": "joints between two conductors", "design": {"substrate": "Co Fm-3m", "film": "TbZn", "fit": 1}, "method": "One abrupt interface between two stoichiometric slabs in vacuum, at 0 K, with the film strained to the substrate. Indices are on the axes of each space group's standard setting. Each crystal was relaxed beforehand in r²SCAN+rVV10 in VASP. The learned potential PET-MAD ranked its faces and endings, and with D3 chose the arrangement, and but for magnetic metals and some other magnets set the film's thinning and inner displacements and each slab's far face, which DFT holds as they are. r²SCAN+rVV10 in our DFT code (PAW, 480 eV, dipole correction) relaxed up to 6 Å on each side of the interface, and the same atoms of each slab alone, for up to three pairs of endings. The values are those of the pair with the highest work of separation less the cost of its two cuts, which is the potential's less what the bare slabs gain in DFT.", "check_against_measurements": {"summary": "The works were compared with published values for 30 pairs. The 6 pairs of solid elements, whose values rest on estimated surface energies, were 0.27 J/m² off (root mean square), but the 24 of a metal on a carbide, nitride or boride, mostly measured as liquid drops and then raised by 28% (the median by which the solid metals' calculated surface energies exceed their liquids' measured surface tensions), were 1.3 J/m² too high on average, and their differences hardly beat predicting none (1.15 against 1.26 J/m²). The work functions of 41 faces, nearly all of elements, were 0.31 eV off, and 0.11 eV too low on average. Works between other compounds, and the distance, are unchecked. About a fifth of the library was added after this comparison: most of its magnets, ordered alloys and semimetals, every crystal of over 24 atoms, and those with Pr, Nd or a noble gas.", "properties": {"work of separation": {"bar": "missed, with an error in a change of 1.18 J/m², against a bar of 0.45 and 1.44 for predicting no change", "least_change_taken_as_resolved": "1.45 J/m²"}, "contact potential": {"bar": "missed, with an error in a change of 0.41 eV, against a bar of 0.30 and 0.82 for predicting no change", "least_change_taken_as_resolved": "0.45 eV"}}}, "known_limit": "Where our DFT code holds a lanthanide's 4f shell in the core, it uses pslibrary's PAW files with an added f projector. That projector was set by agreement with VASP, so a repeat in VASP isn't wholly independent.", "warnings": ["The 4f electrons of Tb are held in the core, as for a trivalent atom, by pslibrary's PAW files with an added f projector that was set by agreement with VASP.", "Nothing tests how far the two crystals would react in time, or whether this interface could be grown. Other faces, endings or oxygen contents can give very different values."], "substrate": {"formula": "Co", "space_group": "Fm-3m", "lattice_lengths_A": [3.502, 3.502, 3.502], "face": "(111)", "cells_in_the_ending": 1, "outer_planes_before_relaxing": "Co, Co at 2.0 Å", "bare_work_function_eV": 5.19}, "film": {"formula": "TbZn", "space_group": "Pm-3m", "lattice_lengths_A": [3.546, 3.546, 3.546], "face": "(111)", "cells_in_the_ending": 1, "outer_planes_before_relaxing": "Zn, Tb at 1.0 Å, Zn at 2.0 Å", "on_the_relaxed_bare_face": "each element's outermost atom lies at a depth of 0.0 Å for Zn and 0.7 Å for Tb", "note": "The lattice lengths are the unstrained crystal's, and the bare levels the strained film's.", "bare_work_function_eV": 3.93}, "fit": "1 cell of TbZn(111) on 4 of Co(111), with [01-1] along [10-1], in 21.2 Å² and 36 atoms; the film is strained by −1.2% and −1.2% in the plane and +1.0% along its normal", "values": {"work_of_separation_J_per_m2": 3.36, "shortest_distance_across_A": 2.46, "contact_potential_eV": -1.27}, "standard_errors": {}, "definitions": {"work_of_separation_J_per_m2": "The energy to part the interface into two relaxed slabs, with the film still strained.", "shortest_distance_across_A": "The shortest distance between an atom of the substrate and one of the film.", "contact_potential_eV": "The film's work function less the substrate's, on the bare faces that join."}, "search": ["the learned potential PET-MAD, with D3's dispersion, relaxed 32 placings of 2 pairs of endings, and has a work of separation of 3.90 J/m² for this one", "TbZn ends, before relaxing and in one cell of its face, in Zn, Tb at 1.0 Å, Zn at 2.0 Å", "the potential has no spin, and was given Ni in place of Co and Y in place of Tb", "in the search, ferromagnetic Co kept its bulk's structure throughout"], "other_endings": ["in the same DFT with TbZn ending in Tb, Zn at 1.0 Å, Tb at 2.0 Å, which ranks 0.53 J/m² behind: contact potential −2.67 eV and work of separation 2.83 J/m², with a bare work function of 2.53 eV for TbZn and Zn–Co nearest across (its joined cell's furthest atom, of Zn, moved 0.70 Å)"], "bonding": "shortest distance across 2.46 Å (Zn–Co, the film's atom first); contacts within 1.17 times their covalent radii and 0.7 Å of both atoms' shortest: Zn–Co 14.1 per nm² at 2.46 Å, Tb–Co 14.1 per nm² at 2.90 Å", "structure": {"cell_A": [[4.953, 0.0, 0.0], [-2.476, 4.289, 0.0], [0.0, 0.0, 38.4]], "symbols": "Co Co Co Co Co Co Co Co Co Co Co Co Co Co Co Co Co Co Co Co Co Co Co Co Tb Zn Tb Zn Tb Zn Tb Zn Tb Zn Tb Zn", "substrate_atoms": 24, "positions_from_the_learned_potential_A": [[1.24, 0.71, 7.68], [0.0, 1.43, 9.71], [0.0, 0.0, 11.73], [1.24, 0.71, 13.75], [-0.0, 1.43, 15.77], [0.0, 0.0, 17.79], [-0.0, 2.86, 7.68], [-1.24, 3.57, 9.71], [-1.24, 2.14, 11.73], [-0.0, 2.86, 13.75], [-1.24, 3.57, 15.77], [-1.24, 2.14, 17.79], [3.71, 0.71, 7.68], [2.48, 1.43, 9.71], [2.48, -0.0, 11.73], [3.71, 0.71, 13.75], [2.48, 1.43, 15.77], [2.48, -0.0, 17.79], [2.48, 2.86, 7.68], [1.24, 3.57, 9.71], [1.24, 2.14, 11.73], [2.48, 2.86, 13.75], [1.24, 3.57, 15.77], [1.24, 2.14, 17.79], [0.0, 0.0, 30.72], [2.48, 1.43, 29.78], [0.01, 2.87, 28.73], [0.01, 0.01, 27.71], [2.48, 1.44, 26.62], [0.0, 2.87, 25.61], [0.01, 0.01, 24.59], [2.48, 1.44, 23.49], [0.0, 2.86, 22.56], [0.0, 0.01, 21.48], [2.48, 1.43, 20.13], [0.0, 2.86, 19.69]], "relaxed_positions_A": [[1.24, 0.71, 7.68], [0.0, 1.43, 9.71], [0.0, 0.0, 11.73], [1.24, 0.72, 13.74], [0.0, 1.42, 15.76], [0.0, -0.0, 17.92], [0.0, 2.86, 7.68], [-1.24, 3.57, 9.71], [-1.24, 2.14, 11.73], [0.0, 2.86, 13.75], [-1.25, 3.58, 15.76], [-1.25, 2.14, 17.72], [3.71, 0.71, 7.68], [2.48, 1.43, 9.71], [2.48, 0.0, 11.73], [3.72, 0.72, 13.74], [2.48, 1.43, 15.74], [2.48, 0.02, 17.72], [2.48, 2.86, 7.68], [1.24, 3.57, 9.71], [1.24, 2.14, 11.73], [2.48, 2.86, 13.74], [1.25, 3.58, 15.76], [1.25, 2.14, 17.72], [0.01, 0.0, 30.71], [2.49, 1.43, 29.78], [0.01, 2.87, 28.73], [0.01, 0.01, 27.7], [2.49, 1.44, 26.62], [0.01, 2.87, 25.61], [0.01, 0.01, 24.63], [2.48, 1.44, 23.54], [0.01, 2.87, 22.63], [0.01, 0.0, 21.5], [2.48, 1.44, 20.24], [0.0, 2.86, 19.71]], "largest_force_eV_per_A": 0.039}, "run_times": ["structure search with the learned potential PET-MAD and D3 (36 atoms): 75 s on 16 vCPUs (Intel Xeon).", "r²SCAN+rVV10 relaxation of a slab in our DFT code, 4 runs (12 to 36 atoms): 35 to 335 s each on 16 vCPUs (Intel Xeon).", "r²SCAN+rVV10 single point of a slab in our DFT code, 5 runs (12 to 36 atoms): 26 to 718 s each on 16 vCPUs (AMD EPYC, Intel Xeon).", "r²SCAN+rVV10 relaxation of a slab in our DFT code (36 atoms): 492 s on 16 vCPUs (Intel Xeon)."]}